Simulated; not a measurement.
{"step": "AlH2Br* → AlHBr* + H*", "face": "D0₂₃-ZrAl₃(110)", "about": "Part of a network of reactions for the thermal atomic layer deposition of ZrAl3 on itself. The slab was cut from the crystal at rev-vdW-DF2's lattice (a = 4.007, c = 17.296 Å), and is 8.6 Å thick, with its lowest 57% of atoms held and Al outermost. In rev-vdW-DF2 it had the lowest surface energy of 26 endings of 5 low-index faces that aren't polar, each in its smallest cell, at chemical potentials midway between those of the film's equilibria with its two neighbouring solids. In rev-vdW-DF2's tests of this slab with Cl, CO and an adatom, a finer k-mesh than the energies' moved an energy of adsorption by up to 0.03 eV (1.9%), a wider cell (where the site was the same) by 0.01 eV (0.7%), and more held layers by 0.05 eV (3.6%), where the percentages are of those energies' mean size. The film is taken to be this form of the crystal, though it may grow in another, or be amorphous.", "method": "Plane-wave PAW DFT in our DFT code. rev-vdW-DF2 made the structures and vibrations, from starts that learned potentials proposed, and r²SCAN+rVV10, optB88-vdW and RPBE are single points on those structures. optB88-vdW is close kin to rev-vdW-DF2, so their agreement shows little, and RPBE has no dispersion, so it binds large fragments too weakly. A star marks what is adsorbed. Each fragment is alone in its cell on a clean face, where a film that grows is crowded and rough. Energies are electronic, with no zero-point energy unless they say so. The slab is Al66Zr18, with its lowest 48 atoms held, in a cell of 1.47 nm² by 25 Å, with a dipole correction. Its k-mesh is 2×2 shifted for structures and 3×3 shifted for energies, which are extrapolated from a Gaussian smearing of 0.2 eV. Each energy had a search for lower electronic states. rev-vdW-DF2's also tested for a magnet, and the other methods have spin only where it found one. Wavenumbers are with the slab held still, so by the reduced mass the stretch of a bond to one of its atoms is too low, by up to about half where that atom is much the lighter. Reactants and products are each at their lowest found, and apart, from runs that aren't among those timed here. Free molecules and solids were relaxed in rev-vdW-DF2 too, in cells and meshes of their own, and each method has one cutoff for them and the slab. Atoms count as bonded within 1.22 times the sum of their covalent radii plus 0.1 Å, and hollows of different stacking aren't told apart.", "search": "The learned potential PET-MAD began 18 scans and 40 guesses with the bonds half made, and refined the lowest, which it also tried at 24 other places. Another learned potential climbed from 32 copies of the lowest tops. DFT tried 3 of the lowest paths, and a lower one may exist. Moves between sites and conformers are taken to be faster than the step. One calculator jumped between all these structures, which is the likely cause of any warning on its trajectory's energy.", "known_errors": ["Against 15 barriers of small molecules on Ru, Rh, Ir and NiAl, derived from measurements (three are those of functionals that match molecular beams, one of them RPBE), the mean absolute error was 0.41 eV (46% of the mean size) in rev-vdW-DF2, 0.50 (55%) in r²SCAN+rVV10, 0.35 (39%) in optB88-vdW and 0.16 (18%) in RPBE. On average rev-vdW-DF2 put the 7 from the gas 0.56 eV (77%) too low, the 5 splittings on the surface 0.29 eV (31%) too low and the 3 recombinations 0.28 eV (22%) too high. In rev-vdW-DF2, 29 differences between them of over 0.2 eV (0.87 on average) were 58% off, and 86% had the right sign. So rev-vdW-DF2 missed our pass mark (0.2 eV and 25%, with differences under 50% off and 85% right in sign). RPBE met it. Trends between faces are barely tested. No measured case had a halogen, a precursor or a large ligand, or was on Mo or a silicide.", "In all 26 whole reactions that were checked against tabulated enthalpies (of metal halides, carbonyls and RuO₄), all four methods put the way from the gaseous precursor to the film too far uphill, by a mean 1.6 to 1.9 eV a molecule (47% to 57% of the mean size). Their spread doesn't show this error, and how it's shared among the steps is unknown.", "A random 162 steps were searched again on PET-MAD alone, about three times as hard and from another seed. In rev-vdW-DF2 its top was over 0.1 eV lower (about 14% of a typical barrier) in 24, and that much higher in 11. Only 10 of the lower ones were converged saddles that lead to the products, and those were at most 0.5 eV lower.", "As a test of the program alone, VASP made r²SCAN+rVV10 single points on the same structures for 1099 steps of smaller fragments without spin. Its barriers differed from our DFT code's by a mean 0.004 eV (0.6% of their mean size), and by at most 0.03."], "outcome": "The top is a saddle that was converged on DFT's forces, with a negative curvature along its mode. DFT relaxations from its two sides gave the structures before and after it. Those could stop at 0.05 eV/Å, so either may be a shelf and no true minimum.", "top_above_the_reactants_eV": {"rev-vdW-DF2": 0.35, "r²SCAN+rVV10": 0.42, "optB88-vdW": 0.37, "RPBE": 0.34, "range": "0.08 eV, 22% of their mean size (0.07 eV without RPBE)"}, "top_above_the_free_molecule_eV": {"rev-vdW-DF2": -1.85, "r²SCAN+rVV10": -2.04, "optB88-vdW": -1.78, "RPBE": -1.38, "range": "0.66 eV, 37% of their mean size (0.26 eV without RPBE)", "signs": "agree"}, "reaction_energy_eV": {"rev-vdW-DF2": 0.18, "r²SCAN+rVV10": 0.23, "optB88-vdW": 0.22, "RPBE": 0.16, "range": "0.07 eV, 35% of their mean size (0.05 eV without RPBE)", "signs": "agree"}, "rates": {"about": "By transition-state theory, at kT/h over the highest in free energy of the top and the two sides, with no tunnelling, diffusion or count of equivalent paths. Where two fragments meet, a constant is per site, and is to be multiplied by both coverages. The adsorbate's atoms vibrate harmonically on a rigid slab, with imaginary modes and those under 50 cm⁻¹ raised to that, which understates the entropy of what is loosely bound.", "°C": [200, 300, 400], "forward": {"rev-vdW-DF2_zero_point_change_to_the_top_eV": -0.06, "rev-vdW-DF2_prefactor_over_the_top_at_300_°C_per_s": "1.6e+13", "log10_rate_constant_per_s": {"rev-vdW-DF2": [10.0, 10.6, 11.1], "r²SCAN+rVV10": [9.4, 10.1, 10.6], "optB88-vdW": [9.8, 10.5, 10.9], "RPBE": [10.1, 10.7, 11.2], "range": [0.7, 0.6, 0.6], "range_without_RPBE": [0.6, 0.5, 0.5]}}, "backward": {"rev-vdW-DF2_zero_point_change_to_the_top_eV": -0.03, "rev-vdW-DF2_prefactor_over_the_top_at_300_°C_per_s": "9.4e+12", "log10_rate_constant_per_s": {"rev-vdW-DF2": [11.4, 11.7, 12.0], "r²SCAN+rVV10": [11.2, 11.6, 11.8], "optB88-vdW": [11.6, 11.9, 12.1], "RPBE": [11.3, 11.6, 11.9], "range": [0.4, 0.3, 0.3], "range_without_RPBE": [0.4, 0.3, 0.3]}}, "from_the_gas": {"about": "Of an ideal gas that is trapped at every collision, and then either leaves or takes this step, on 15 sites a nm².", "collisions_per_site_and_s_at_10_Pa": [7700.0, 7000.0, 6500.0], "log10_chance_per_collision": {"rev-vdW-DF2": [0.0, 0.0, 0.0], "r²SCAN+rVV10": [0.0, 0.0, 0.0], "optB88-vdW": [0.0, 0.0, 0.0], "RPBE": [0.0, 0.0, 0.0], "range": [0.0, 0.0, 0.0], "range_without_RPBE": [0.0, 0.0, 0.0]}}}, "in_rev-vdW-DF2": {"apart": {"AlH2Br*": "Al to 2 Al and 1 Zr; H to 1 Al (×2)", "AlHBr*": "Al to 3 Al and 1 Zr; H to 1 Al", "H*": "H to 2 Al"}, "along_the_path": {"before": {"eV_against_the_top_on_the_structures_mesh": -0.25, "parting_Al1–H3_Å": 1.81, "bonded": "Al to 4 Al and 1 Zr; H to 1 Al (×2)"}, "top": {"eV_against_the_top_on_the_structures_mesh": 0.0, "parting_Al1–H3_Å": 3.01, "bonded": "Al to 3 Al and 1 Zr; H to 1 Al (×2)"}, "after": {"eV_against_the_top_on_the_structures_mesh": -0.16, "parting_Al1–H3_Å": 3.57, "bonded": "Al to 3 Al and 1 Zr; H to 2 Al; H to 1 Al"}}, "at_the_top": {"bonds_to_the_slab_Å": {"Al1–Al(s)": [2.66, 2.91, 2.93], "Al1–Zr(s)": [2.74], "H3–Al(s)": [1.65], "H4–Al(s)": [1.77]}, "own_bonds_Å": {"Al1–Br2": 2.3, "Al1–H4": 1.78}, "bader_charge_e": -1.39, "bader_charges_e": {"Al1": 0.94, "Br2": -0.77, "H3": -0.71, "H4": -0.86}, "work_function_eV": {"clean": 4.21, "with_it": 4.63}, "d_band_centre_of_the_bonded_atoms_when_clean_eV": 1.24, "largest_move_of_a_slab_atom_Å": 0.18, "wavenumbers_cm-1": "275i 25 33 100 158 222 402 422 522 1124 1242 1595", "structure_Å": "Al1 0.00 0.00 1.19; Br2 -0.89 -0.54 3.23; H3 -0.28 2.98 1.54; H4 1.75 -0.10 1.51; Zr(s) -0.46 0.09 -1.51; Al(s) -0.99 2.52 0.13; Al(s) 2.26 -0.42 -0.16; Al(s) 0.13 -2.51 -0.33"}}, "notes": ["No barrier was sought between the gas and its adsorbed state."], "run_times": ["a search for a fragment's poses with the learned potential PET-MAD (88 atoms): 297 s on 16 vCPUs (Intel Xeon).", "a search for a step's saddles with the learned potential PET-MAD (88 atoms): 572 s on 16 vCPUs (AMD EPYC).", "rev-vdW-DF2 search for a saddle and its ends in our DFT code, with the learned potential PET-MAD choosing the steps (88 atoms): 953 s on 16 vCPUs (Intel Xeon).", "rev-vdW-DF2 relaxation of a slab in our DFT code (84 atoms): 34 s on 16 vCPUs (Intel Xeon).", "rev-vdW-DF2 single point on a slab in our DFT code, with a search for lower electronic states, 3 runs (84 to 88 atoms): 63 to 272 s each on 16 vCPUs (AMD EPYC, Intel Xeon).", "r²SCAN+rVV10 single point on a slab in our DFT code, with a search for lower electronic states, 2 runs (84 to 88 atoms): 99 to 222 s each on 16 vCPUs (AMD EPYC, Intel Xeon).", "optB88-vdW single point on a slab in our DFT code, with a search for lower electronic states, 2 runs (84 to 88 atoms): 47 to 56 s each on 16 vCPUs (AMD EPYC).", "RPBE single point on a slab in our DFT code, with a search for lower electronic states, 2 runs (84 to 88 atoms): 31 to 32 s each on 16 vCPUs (AMD EPYC).", "searches for saddles and their ends with a learned potential, and not DFT (88 atoms): 5 s on one shared H100.", "rev-vdW-DF2 force constants of an adsorbate by finite differences in our DFT code (88 atoms): 517 s on 16 vCPUs (Intel Xeon)."]}